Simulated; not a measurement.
{"material": "PbZrO₃/LaScO₃ on PbZrO₃(001)", "family": "junctions of perovskite oxides", "design": {"substrate": "PbZrO3", "face": "001", "first": "PbZrO3", "second": "LaScO3"}, "junction": "PbZrO₃/LaScO₃ on PbZrO₃(001)", "structure": "perovskite", "substrate": "PbZrO₃", "face": "(001)", "method": {"program": "dft", "version": "0.2.0 for most permittivities and relaxations of superlattices", "settings": "PAW at 520 eV. Each layer is relaxed in r²SCAN as a strained bulk crystal. Its band edges are those of a dielectric-dependent hybrid, which is PBE0 with its share of exact exchange set once to the inverse of the layer's electronic permittivity in r²SCAN. r²SCAN adds the shifts from a finer k-mesh and from spin–orbit coupling. The potentials at the atoms of an r²SCAN superlattice line up the two layers, whose middles are held while the interfaces relax, and the barriers are the mean of its two interfaces'."}, "check_against_measurements": {"summary": "The barrier for holes was compared with five measured junctions (Schafranek et al., 2011; Treske et al., 2015; Baniecki et al., 2017; Kim et al., 2019; Hoffmann et al., 2026), which are too few for a verdict. Two of the five are photoemission values that their authors think 0.3 and 0.4 eV too small, and two more junctions were left out since laboratories disagree. Its mean error was 0.58 eV in a value, more than the measured values' mean size of 0.34 eV, and 0.43 eV in a change between two junctions, which beats predicting no change (0.73 eV) only through one of the five. Two barriers calculated as 1.1 eV were measured as 0.16 and 0.30 eV, and one calculated as −0.54 eV as 0.15 eV. HSE06, which hadn't been chosen beforehand, did better on the same five, with 0.37 eV in a value and 0.16 eV in a change. The barrier for electrons did worse than predicting no change, with a mean error of 1.2 eV on six junctions, whose values were derived from valence offsets and gaps, or from tunnelling fits that their authors call underestimates (Kim et al., 2017 and 2019; Cho et al., 2021). Alloys and the gaps are unchecked.", "properties": {"barrier for holes": {"bar": "missed, with too few cases, an error in a change of 0.43 eV, against a bar of 0.35 and 0.73 for predicting no change, and an error in a value of 0.58 eV, against a bar of 0.17", "least_change_taken_as_resolved": "0.75 eV"}}, "failed": {"barrier for electrons": "an error in a change of 0.83 eV, against a bar of 0.13 and 0.27 for predicting no change"}}, "warnings": "An alloy is one small ordered cell, the interfaces are undoped, and the atoms don't vibrate. Whether a layer could be grown, or would relax its strain, separate or take another structure, is untested. Each bulk layer keeps a centre of inversion, so a ferroelectric is calculated unpolarised. The superlattice's free planes can polarise. In five junctions with a titanate, barring their moves in the plane changed the r²SCAN line-up by up to 0.05 eV. Relaxed in the DFT code's r²SCAN, eleven alloys' lattice constants lay from 0.1% below to 0.8% above the interpolated ones, so an alloy's strains can be out by that much. Two B cations in equal amounts are in rock-salt order, whose gap may be far from a random alloy's. The layers share an AO plane at one interface and a BO₂ plane at the other, and the barriers are the mean of the two. Those planes leave no charge even where the cations' valences differ, so any electron gas is left out.", "definitions": "The barrier for electrons is the second layer's conduction edge less the first's, and that for holes is the first's valence edge less the second's. Of the four methods, the last is the result, and the only one that the check against measurements speaks of. The substrate only sets the lattice in the plane. Strain is positive under tension, against a lattice that in an alloy is interpolated linearly between calculated ones.", "barriers_from_the_first_layer_into_the_second_eV": {"r²SCAN": {"electrons": 0.85, "holes": 0.346}, "HSE06": {"electrons": 1.351, "holes": 0.59}, "dielectric-dependent hybrid": {"electrons": 1.442, "holes": 0.776}, "that hybrid with spin–orbit coupling": {"electrons": 1.789, "holes": 0.754}}, "calculated_alignment": "straddling (type I)", "layers": [{"material": "PbZrO₃", "is_an_ordered_model_of_an_alloy": false, "strains_along_the_cell_vectors_in_the_plane_percent": [0.0, 0.0], "principal_strains_in_the_plane_percent": [0.0, 0.0], "strain_along_the_growth_percent": -0.1, "mean_bonds_A": {"Zr–O": 2.107}, "mean_B_O_B_angles_degrees": {"in the plane": 157.4, "across the plane": 157.4}, "electronic_permittivity_r2scan": 5.93, "share_of_exact_exchange": 0.169, "orbitals_of_the_edges_r2scan": {"valence": {"O 2p": 0.764, "Pb 6s": 0.226, "Pb 6p": 0.005}, "conduction": {"O 2s": 0.13, "O 2p": 0.056, "Zr 4s": 0.01, "Zr 5s": 0.012, "Zr 4d": 0.181, "Pb 6p": 0.611}}, "gap_eV": {"r²SCAN": 3.12, "HSE06": 3.706, "dielectric-dependent hybrid": 3.826, "that hybrid with spin–orbit coupling": 3.495}, "structure_before_relaxing_A": {"symbols": ["O", "O", "O", "O", "O", "O", "O", "O", "O", "O", "O", "O", "Zr", "Zr", "Zr", "Zr", "Pb", "Pb", "Pb", "Pb"], "cell": [[5.846, 0.0, 0.0], [0.0, 5.846, 0.0], [0.0, 0.0, 8.267]], "positions": [[1.31535, 1.60765, -0.206687], [4.23835, 1.31535, 0.206687], [1.60765, 4.53065, -0.206687], [4.53065, 4.23835, 0.206687], [0.292283, 0.0, 2.06675], [2.630717, 2.923, 2.06675], [1.31535, 1.60765, 4.340187], [4.23835, 1.31535, 3.926813], [1.60765, 4.53065, 4.340187], [4.53065, 4.23835, 3.926813], [-0.292283, 0.0, 6.20025], [3.215283, 2.923, 6.20025], [0.0, 0.0, 0.0], [2.923, 2.923, 0.0], [0.0, 0.0, 4.1335], [2.923, 2.923, 4.1335], [2.923, 0.0, 2.06675], [0.0, 2.923, 2.06675], [2.923, 0.0, 6.20025], [0.0, 2.923, 6.20025]]}, "structure_after_relaxing_A": {"symbols": ["O", "O", "O", "O", "O", "O", "O", "O", "O", "O", "O", "O", "Zr", "Zr", "Zr", "Zr", "Pb", "Pb", "Pb", "Pb"], "cell": [[5.846, 0.0, 0.0], [0.0, 5.846, 0.0], [0.0, 0.0, 8.258414]], "positions": [[1.268742, 1.652184, 7.945999], [4.191742, 1.270816, 0.312415], [1.654258, 4.575184, 7.945999], [4.577258, 4.193816, 0.312415], [0.409885, 0.046191, 2.064603], [2.513115, 2.969191, 2.064603], [1.268742, 1.652184, 4.441622], [4.191742, 1.270816, 3.816792], [1.654258, 4.575184, 4.441622], [4.577258, 4.193816, 3.816792], [5.436115, -0.046191, 6.19381], [3.332885, 2.876809, 6.19381], [0.0, -0.0, 0.0], [2.923, 2.923, 0.0], [0.0, -0.0, 4.129207], [2.923, 2.923, 4.129207], [2.966443, -0.073087, 2.064603], [-0.043443, 2.849913, 2.064603], [2.879557, 0.073087, 6.19381], [0.043443, 2.996087, 6.19381]]}}, {"material": "LaScO₃", "is_an_ordered_model_of_an_alloy": false, "strains_along_the_cell_vectors_in_the_plane_percent": [1.97, 1.97], "principal_strains_in_the_plane_percent": [1.97, 1.97], "strain_along_the_growth_percent": -1.61, "mean_bonds_A": {"Sc–O": 2.124}, "mean_B_O_B_angles_degrees": {"in the plane": 149.8, "across the plane": 145.1}, "electronic_permittivity_r2scan": 4.63, "share_of_exact_exchange": 0.216, "orbitals_of_the_edges_r2scan": {"valence": {"O 2p": 0.976, "La 5p": 0.006, "La 5d": 0.009}, "conduction": {"O 2p": 0.02, "Sc 3d": 0.629, "La 5d": 0.094, "La 4f": 0.256}}, "gap_eV": {"r²SCAN": 4.316, "HSE06": 5.646, "dielectric-dependent hybrid": 6.043, "that hybrid with spin–orbit coupling": 6.038}, "structure_before_relaxing_A": {"symbols": ["O", "O", "O", "O", "O", "O", "O", "O", "O", "O", "O", "O", "Sc", "Sc", "Sc", "Sc", "La", "La", "La", "La"], "cell": [[5.846, 0.0, 0.0], [0.0, 5.846, 0.0], [0.0, 0.0, 8.012611]], "positions": [[1.31535, 1.60765, -0.200332], [4.23835, 1.31535, 0.200332], [1.60765, 4.53065, -0.200332], [4.53065, 4.23835, 0.200332], [0.292275, 0.0, 2.003153], [2.630725, 2.923, 2.003153], [1.31535, 1.60765, 4.206638], [4.23835, 1.31535, 3.805973], [1.60765, 4.53065, 4.206638], [4.53065, 4.23835, 3.805973], [-0.292275, 0.0, 6.009458], [3.215275, 2.923, 6.009458], [0.0, 0.0, 0.0], [2.923, 2.923, 0.0], [0.0, 0.0, 4.006305], [2.923, 2.923, 4.006305], [2.923, 0.0, 2.003153], [0.0, 2.923, 2.003153], [2.923, 0.0, 6.009458], [0.0, 2.923, 6.009458]]}, "structure_after_relaxing_A": {"symbols": ["O", "O", "O", "O", "O", "O", "O", "O", "O", "O", "O", "O", "Sc", "Sc", "Sc", "Sc", "La", "La", "La", "La"], "cell": [[5.846, 0.0, 0.0], [0.0, 5.846, 0.0], [0.0, 0.0, 7.976553]], "positions": [[1.203267, 1.731593, 7.561312], [4.126267, 1.191407, 0.415241], [1.719733, 4.654593, 7.561312], [4.642733, 4.114407, 0.415241], [0.592201, 0.203956, 1.994138], [2.330799, 3.126956, 1.994138], [1.203267, 1.731593, 4.403517], [4.126267, 1.191407, 3.573036], [1.719733, 4.654593, 4.403517], [4.642733, 4.114407, 3.573036], [5.253799, -0.203956, 5.982415], [3.515201, 2.719044, 5.982415], [0.0, 0.0, -0.0], [2.923, 2.923, -0.0], [0.0, 0.0, 3.988277], [2.923, 2.923, 3.988277], [2.96882, -0.24812, 1.994138], [-0.04582, 2.67488, 1.994138], [2.87718, 0.24812, 5.982415], [0.04582, 3.17112, 5.982415]]}}], "superlattice": {"thicknesses_A": {"LaScO₃": 21.9, "PbZrO₃": 26.8}, "atoms_held": [1, 3, 6, 8, 11, 14, 17, 20, 23, 26, 29, 31, 34, 36, 39, 42, 45, 48, 51, 53, 56, 59, 63, 66, 70, 73, 76, 79, 82, 85, 89, 92, 95, 98, 102, 105, 108, 111, 115, 118], "structure_before_relaxing_A": {"symbols": ["O", "O", "O", "O", "O", "O", "O", "O", "O", "O", "O", "O", "O", "O", "O", "O", "O", "O", "O", "O", "O", "O", "O", "O", "O", "O", "O", "O", "O", "O", "O", "O", "O", "Sc", "Sc", "Sc", "Sc", "Sc", "Sc", "Sc", "Sc", "Sc", "Sc", "Sc", "La", "La", "La", "La", "La", "La", "La", "La", "La", "La", "La", "O", "O", "O", "O", "O", "O", "O", "O", "O", "O", "O", "O", "O", "O", "O", "O", "O", "O", "O", "O", "O", "O", "O", "O", "O", "O", "O", "O", "O", "O", "O", "O", "O", "O", "O", "O", "O", "O", "O", "Zr", "Zr", "Zr", "Zr", "Zr", "Zr", "Zr", "Zr", "Zr", "Zr", "Zr", "Zr", "Zr", "Pb", "Pb", "Pb", "Pb", "Pb", "Pb", "Pb", "Pb", "Pb", "Pb", "Pb", "Pb", "Pb"], "cell": [[5.846, 0.0, 0.0], [0.0, 5.846, 0.0], [0.0, 0.0, 48.775366]], "positions": [[1.203267, 1.731593, 48.360125], [1.203267, 1.731593, 7.561312], [1.203267, 1.731593, 15.537865], [4.126267, 1.191407, 8.391794], [4.126267, 1.191407, 16.368347], [1.719733, 4.654593, 48.360125], [1.719733, 4.654593, 7.561312], [1.719733, 4.654593, 15.537865], [4.642733, 4.114407, 8.391794], [4.642733, 4.114407, 16.368347], [0.592201, 0.203956, 1.994138], [0.592201, 0.203956, 9.970691], [0.592201, 0.203956, 17.947244], [2.330799, 3.126956, 1.994138], [2.330799, 3.126956, 9.970691], [2.330799, 3.126956, 17.947244], [1.203267, 1.731593, 4.403517], [1.203267, 1.731593, 12.38007], [1.203267, 1.731593, 20.356623], [4.126267, 1.191407, 3.573036], [4.126267, 1.191407, 11.549589], [4.126267, 1.191407, 19.526142], [1.719733, 4.654593, 4.403517], [1.719733, 4.654593, 12.38007], [1.719733, 4.654593, 20.356623], [4.642733, 4.114407, 3.573036], [4.642733, 4.114407, 11.549589], [4.642733, 4.114407, 19.526142], [5.253799, 5.642044, 5.982415], [5.253799, 5.642044, 13.958968], [3.515201, 2.719044, 5.982415], [3.515201, 2.719044, 13.958968], [3.515201, 2.719044, 21.935521], [-0.0, -0.0, -0.0], [-0.0, -0.0, 7.976553], [-0.0, -0.0, 15.953106], [2.923, 2.923, 7.976553], [2.923, 2.923, 15.953106], [-0.0, -0.0, 3.988277], [-0.0, -0.0, 11.96483], [-0.0, -0.0, 19.941383], [2.923, 2.923, 3.988277], [2.923, 2.923, 11.96483], [2.923, 2.923, 19.941383], [2.96882, 5.59788, 1.994138], [2.96882, 5.59788, 9.970691], [2.96882, 5.59788, 17.947244], [5.80018, 2.67488, 1.994138], [5.80018, 2.67488, 9.970691], [5.80018, 2.67488, 17.947244], [2.87718, 0.24812, 5.982415], [2.87718, 0.24812, 13.958968], [0.04582, 3.17112, 5.982415], [0.04582, 3.17112, 13.958968], [0.04582, 3.17112, 21.935521], [1.268742, 1.652184, 23.687709], [1.268742, 1.652184, 31.946123], [1.268742, 1.652184, 40.204537], [4.191742, 1.270816, 24.312539], [4.191742, 1.270816, 32.570953], [4.191742, 1.270816, 40.829367], [4.191742, 1.270816, 0.312415], [1.654258, 4.575184, 23.687709], [1.654258, 4.575184, 31.946123], [1.654258, 4.575184, 40.204537], [4.577258, 4.193816, 24.312539], [4.577258, 4.193816, 32.570953], [4.577258, 4.193816, 40.829367], [4.577258, 4.193816, 0.312415], [0.409885, 0.046191, 26.064727], [0.409885, 0.046191, 34.323141], [0.409885, 0.046191, 42.581555], [2.513115, 2.969191, 26.064727], [2.513115, 2.969191, 34.323141], [2.513115, 2.969191, 42.581555], [1.268742, 1.652184, 28.441746], [1.268742, 1.652184, 36.70016], [1.268742, 1.652184, 44.958574], [4.191742, 1.270816, 27.816916], [4.191742, 1.270816, 36.07533], [4.191742, 1.270816, 44.333744], [1.654258, 4.575184, 28.441746], [1.654258, 4.575184, 36.70016], [1.654258, 4.575184, 44.958574], [4.577258, 4.193816, 27.816916], [4.577258, 4.193816, 36.07533], [4.577258, 4.193816, 44.333744], [5.436115, 5.799809, 21.93552], [5.436115, 5.799809, 30.193934], [5.436115, 5.799809, 38.452348], [5.436115, 5.799809, 46.710762], [3.332885, 2.876809, 30.193934], [3.332885, 2.876809, 38.452348], [3.332885, 2.876809, 46.710762], [-0.0, -0.0, 24.000124], [-0.0, -0.0, 32.258538], [-0.0, -0.0, 40.516952], [2.923, 2.923, 24.000124], [2.923, 2.923, 32.258538], [2.923, 2.923, 40.516952], [2.923, 2.923, 0.0], [-0.0, -0.0, 28.129331], [-0.0, -0.0, 36.387745], [-0.0, -0.0, 44.646159], [2.923, 2.923, 28.129331], [2.923, 2.923, 36.387745], [2.923, 2.923, 44.646159], [2.966443, 5.772913, 26.064727], [2.966443, 5.772913, 34.323141], [2.966443, 5.772913, 42.581555], [5.802557, 2.849913, 26.064727], [5.802557, 2.849913, 34.323141], [5.802557, 2.849913, 42.581555], [2.879557, 0.073087, 21.93552], [2.879557, 0.073087, 30.193934], [2.879557, 0.073087, 38.452348], [2.879557, 0.073087, 46.710762], [0.043443, 2.996087, 30.193934], [0.043443, 2.996087, 38.452348], [0.043443, 2.996087, 46.710762]]}, "structure_after_relaxing_A": {"symbols": ["O", "O", "O", "O", "O", "O", "O", "O", "O", "O", "O", "O", "O", "O", "O", "O", "O", "O", "O", "O", "O", "O", "O", "O", "O", "O", "O", "O", "O", "O", "O", "O", "O", "Sc", "Sc", "Sc", "Sc", "Sc", "Sc", "Sc", "Sc", "Sc", "Sc", "Sc", "La", "La", "La", "La", "La", "La", "La", "La", "La", "La", "La", "O", "O", "O", "O", "O", "O", "O", "O", "O", "O", "O", "O", "O", "O", "O", "O", "O", "O", "O", "O", "O", "O", "O", "O", "O", "O", "O", "O", "O", "O", "O", "O", "O", "O", "O", "O", "O", "O", "O", "Zr", "Zr", "Zr", "Zr", "Zr", "Zr", "Zr", "Zr", "Zr", "Zr", "Zr", "Zr", "Zr", "Pb", "Pb", "Pb", "Pb", "Pb", "Pb", "Pb", "Pb", "Pb", "Pb", "Pb", "Pb", "Pb"], "cell": [[5.846, 0.0, 0.0], [0.0, 5.846, 0.0], [0.0, 0.0, 48.775366]], "positions": [[1.175279, 1.780589, 48.547737], [1.203267, 1.731593, 7.561312], [1.197588, 1.734756, 15.534143], [4.126267, 1.191407, 8.391794], [4.115128, 1.18233, 16.358309], [1.748648, 4.675512, 48.545148], [1.719733, 4.654593, 7.561312], [1.718878, 4.6554, 15.54145], [4.642733, 4.114407, 8.391794], [4.636847, 4.118362, 16.371617], [0.564184, 0.190878, 2.00617], [0.592201, 0.203956, 9.970691], [0.586708, 0.202023, 17.942127], [2.364545, 3.106831, 1.998999], [2.330799, 3.126956, 9.970691], [2.345713, 3.117962, 17.943615], [1.200129, 1.739545, 4.398496], [1.203267, 1.731593, 12.38007], [1.11041, 1.801266, 20.277476], [4.122217, 1.19439, 3.585314], [4.126267, 1.191407, 11.549589], [4.136996, 1.225685, 19.497801], [1.728884, 4.660301, 4.389509], [1.719733, 4.654593, 12.38007], [1.650832, 4.600973, 20.280323], [4.641323, 4.112401, 3.594012], [4.642733, 4.114407, 11.549589], [4.617022, 4.13536, 19.558811], [5.2547, 5.641584, 5.986497], [5.253799, 5.642044, 13.958968], [3.515363, 2.718031, 5.988185], [3.515201, 2.719044, 13.958968], [3.458828, 2.955612, 21.979024], [0.014329, -0.008793, -0.019175], [0.0, 0.0, 7.976553], [-0.005268, 0.005646, 15.952436], [2.923, 2.923, 7.976553], [2.923712, 2.916499, 15.952295], [-0.00715, 0.001232, 3.989268], [0.0, 0.0, 11.96483], [-0.012231, 0.025557, 19.924623], [2.933743, 2.923706, 4.008711], [2.923, 2.923, 11.96483], [2.899302, 2.869943, 19.938222], [2.95, 5.600413, 2.005248], [2.96882, 5.59788, 9.970691], [2.96401, 5.579147, 17.944568], [5.801282, 2.677184, 1.998263], [5.80018, 2.67488, 9.970691], [5.802954, 2.691771, 17.958815], [2.878924, 0.245691, 5.986184], [2.87718, 0.24812, 13.958968], [0.046553, 3.171871, 5.985273], [0.04582, 3.17112, 13.958968], [0.020782, 3.190045, 21.870083], [1.199874, 1.708998, 23.617277], [1.268742, 1.652184, 31.946123], [1.280324, 1.643124, 40.219173], [4.168605, 1.271569, 24.33369], [4.191742, 1.270816, 32.570953], [4.190997, 1.27213, 40.803924], [4.178318, 1.296817, 0.452947], [1.560286, 4.507849, 23.599706], [1.654258, 4.575184, 31.946123], [1.657963, 4.576693, 40.194115], [4.563288, 4.19289, 24.293872], [4.577258, 4.193816, 32.570953], [4.574489, 4.196186, 40.797342], [4.562369, 4.193347, 0.465257], [0.408474, -0.145098, 26.058373], [0.409885, 0.046191, 34.323141], [0.406621, -0.15079, 42.579822], [2.537702, 3.065787, 26.0614], [2.513115, 2.969191, 34.323141], [2.55938, 3.096932, 42.579883], [1.290322, 1.632737, 28.423224], [1.268742, 1.652184, 36.70016], [1.272453, 1.661509, 44.902735], [4.192495, 1.273721, 27.844354], [4.191742, 1.270816, 36.07533], [4.208741, 1.296094, 44.379039], [1.636778, 4.561773, 28.454298], [1.654258, 4.575184, 36.70016], [1.661132, 4.579342, 44.947636], [4.549323, 4.223803, 27.809781], [4.577258, 4.193816, 36.07533], [4.571356, 4.206311, 44.335462], [5.403288, 5.658584, 21.981929], [5.453048, 5.721804, 30.189146], [5.436115, 5.799809, 38.452348], [5.476567, 5.662162, 46.704065], [3.3405, 2.97811, 30.19324], [3.332885, 2.876809, 38.452348], [3.329375, 3.096852, 46.710692], [-0.021702, 0.074025, 23.994427], [0.0, 0.0, 32.258538], [-0.013974, 0.030503, 40.516254], [2.912286, 2.9043, 23.98238], [2.923, 2.923, 32.258538], [2.925451, 2.908257, 40.502287], [2.896398, 2.868677, -0.036404], [0.001528, 0.043397, 28.128241], [0.0, 0.0, 36.387745], [-0.013649, 0.049916, 44.664629], [2.917642, 2.903158, 28.129709], [2.923, 2.923, 36.387745], [2.916464, 2.880703, 44.629417], [2.977571, 5.702581, 26.100456], [2.966443, 5.772913, 34.323141], [2.902365, 5.659021, 42.580047], [5.796717, 3.0854, 26.048338], [5.802557, 2.849913, 34.323141], [5.788654, 3.06084, 42.586933], [2.851658, -0.005117, 21.858966], [2.870653, -0.01628, 30.18708], [2.879557, 0.073087, 38.452348], [2.879105, -0.149522, 46.703779], [0.026281, 3.069819, 30.200372], [0.043443, 2.996087, 38.452348], [0.008039, 3.119985, 46.687377]]}}, "run_times": ["r²SCAN relaxation of a strained layer in the DFT code, 4 runs (20 atoms): 27 to 74 s each on 16 vCPUs (AMD EPYC, Intel Xeon).", "r²SCAN bands and permittivity of a strained layer in the DFT code, 2 runs (20 atoms): 67 to 106 s each on 16 vCPUs (AMD EPYC, Intel Xeon).", "r²SCAN, HSE06, dielectric-dependent hybrid and spin–orbit levels of a strained layer in the DFT code, 2 runs (20 atoms): 105 to 291 s each on 16 vCPUs (AMD EPYC, Intel Xeon).", "r²SCAN relaxation of the superlattice (120 atoms): 304 s on 16 vCPUs (AMD EPYC)."]}